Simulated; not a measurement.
{"formula": "Ba2Au3ZnIn4", "space_group": "P-4m2", "property": "relaxed structure and formation energy", "method": {"name": "r²SCAN", "program": "dft", "known_error": "On alloys and other crystals with few anions or none in our tests, it missed measured formation enthalpies by 0.05 eV per atom and volumes by 1.5% on average. Its competing phases and elements may have used any of our builds. Put on one zero, their energies agreed within 0.13 meV per atom in nine of ten, but about one magnetic run in fifty ended in another state."}, "notes": ["A learned potential took the relaxation's first steps, and DFT finished it. No distortion of lower symmetry was looked for, except any that an order of spins or orbitals brings, so the crystal may be unstable against one.", "The values with spin–orbit coupling rest on a further run, with no atom moved. All the others leave it out.", "The hull is built from a list of measured and predicted phases of these elements, in the same method. Most of those were relaxed by a learned potential and then loosely by DFT, which in a few left the potential's cell as it was.", "In our tests the cohesive energies of 22 transition metals missed by 0.4 eV per atom on average, and a compound carries its elements' errors in proportion.", "The states at the Fermi level are averaged over about 0.1 eV.", "A label such as Au1 counts that element's sites, in the structure's order.", "The formation energy is relative to bcc Ba, fcc Au, hcp Zn and tetragonal In.", "Our list of phases has no other structure of this formula, so none was compared."], "structure": {"cell": {"a": 4.796, "c": 11.375}, "sites": [["Ba", "2g", 0, 0.5, 0.2445], ["Au", "1a", 0, 0, 0], ["Au", "2g", 0, 0.5, 0.6318], ["Zn", "1b", 0.5, 0.5, 0], ["In", "1c", 0.5, 0.5, 0.5], ["In", "1d", 0, 0, 0.5], ["In", "2g", 0, 0.5, 0.876]], "relaxed_in": "r²SCAN", "before_relaxation": {"source": "a calculated one from the Alexandria database", "space_group": "P-4m2", "cell": {"a": 4.85, "c": 11.455}, "sites": [["Ba", "2g", 0, 0.5, 0.2447], ["Au", "1a", 0, 0, 0], ["Au", "2g", 0, 0.5, 0.6329], ["Zn", "1b", 0.5, 0.5, 0], ["In", "1c", 0.5, 0.5, 0.5], ["In", "1d", 0, 0, 0.5], ["In", "2g", 0, 0.5, 0.8764]]}}, "values": {"formation_energy_eV_per_atom": -0.586, "energy_above_hull_meV_per_atom": 28, "cohesive_energy_eV_per_atom": 3.13, "band_gap_eV": 0.0, "states_at_fermi_level_per_eV_per_atom": 0.53, "unenhanced_sommerfeld_coefficient_mJ_per_K2_per_mol_of_atoms": 1.25, "density_g_per_cm3": 8.82, "volume_Å3_per_atom": 26.16, "magnetic_order": "none", "formation_energy_with_spin_orbit_eV_per_atom": -0.595, "band_gap_with_spin_orbit_eV": 0.0, "states_at_fermi_level_with_spin_orbit_per_eV_per_atom": 0.52, "dimensions_of_bonding": 3, "is_polar": false, "nearest_neighbours_Å": {"Au–In": 2.78, "Zn–In": 2.78, "Ba–In": 3.66}, "neighbours": {"Ba": "8 In (4 at 3.66 and 4 at 3.77 Å), 6 Au at 3.67 Å and 2 Zn at 3.67 Å", "Au1": "4 In at 2.78 Å, 4 Zn at 3.39 Å and 4 Ba at 3.67 Å", "Au2": "5 In (1 at 2.78 and 4 at 2.83 Å) and 4 Ba at 3.67 Å", "Zn": "4 In at 2.78 Å, 4 Au at 3.39 Å and 4 Ba at 3.67 Å", "In1 and In2": "4 Au at 2.83 Å, 4 In at 3.39 Å and 4 Ba at 3.77 Å [distorted cuboctahedron]", "In3": "3 Au at 2.78 Å, 2 Zn at 2.78 Å and 4 Ba at 3.66 Å"}, "lowest_mixture_of_other_formulas": [{"formula": "BaAuIn3", "space_group": "I4mm", "share_of_atoms": 0.667, "formation_energy_eV_per_atom": -0.616, "structure_is_by_analogy": true}, {"formula": "Ba2Au5Zn5", "space_group": "Amm2", "share_of_atoms": 0.133, "formation_energy_eV_per_atom": -0.537, "structure_is_by_analogy": true}, {"formula": "BaAu3Zn2", "space_group": "Cmcm", "share_of_atoms": 0.133, "formation_energy_eV_per_atom": -0.575, "structure_is_from": "OQMD"}, {"formula": "BaAu2", "space_group": "P6/mmm", "share_of_atoms": 0.067, "formation_energy_eV_per_atom": -0.816, "structure_is_from": "the Materials Project"}], "energy_above_that_mixture_meV_per_atom": 28}, "notes_on_the_results": {"notes": ["No lower state came from starting with parallel spins."]}, "run_times": {"relaxation_and_ground_state": ["The learned potential PET-MAD, first guess at the structure, which DFT may not use (10 atoms): 12 s on 4 vCPUs (AMD EPYC).", "r²SCAN single point, 5 runs (10 atoms): from 14 s (128 k-points, light settings) to 32 s (384 k-points) on 4 vCPUs (AMD EPYC), summing to 2.0 min.", "r²SCAN relaxation (10 atoms, 144 k-points, 5 steps): 15 s on 16 vCPUs (AMD EPYC).", "r²SCAN single point with band energies (10 atoms, 192 k-points, bands at 104 k-points): 18 s on 16 vCPUs (AMD EPYC).", "r²SCAN single point with density of states (10 atoms, 72 k-points, 576-point k-mesh for the density of states): 31 s on 4 vCPUs (AMD EPYC).", "r²SCAN+SOC single point with density of states (10 atoms, 72 k-points, 576-point k-mesh for the density of states): 37 s on 16 vCPUs (AMD EPYC).", "Together these used 29 vCPU-minutes."]}}